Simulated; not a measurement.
{"formula": "Pt2Zn3Sn2", "space_group": "P6_3/mmc", "property": "optical response and colour of a metal", "method": {"name": "r²SCAN", "program": "dft", "known_error": "In our tests on 21 metals, its reflectance near 633 nm missed the measured one by 4 percentage points in the median, but by 19 to 28 in copper, TiN and AuAl₂, and in an earlier test by 38 in VN."}, "notes": ["The spectrum is that of independent particles, without local fields or spin–orbit coupling. The free electrons' damping isn't calculated, but taken as 0.1 eV. The transitions between bands are smeared by 0.1 eV, and their lifetimes, which would smooth peaks and dips, are left out.", "A reflectance is a flat surface's at normal incidence, and the colour is that of its mirror reflection in daylight. They and ε are means over polarisations. The film is free-standing and has that mean ε, and the sunlight is AM1.5G. The sphere is far smaller than the wavelength, and a value for a range is a mean over photon energy.", "The lowest plasmon is taken as the first energy at which ε₁ rises through zero with an ε₂ under 2, or under 5 if that zero is sharp. The strongest peak of energy loss can lie far higher. Over 8 eV ε₁ often grazes zero, so the plasmon can be many eV wide, and another zero could have counted. Its energy hasn't been tested against measurement."], "values": {"unscreened_plasma_energy_of_free_electrons_eV": 5.7, "least_unscreened_plasma_energy_over_polarisations_eV": 4.45, "polarisation_of_plasmon_and_onset": "across c", "lowest_plasmon_eV": 14.37, "interband_onset_eV": null, "reflectance_percent": {"450 nm": 55, "550 nm": 54, "633 nm": 57, "650 nm": 58}, "permittivity_at_633_nm": {"ε1": -4.1, "ε2": 21}, "interband_ε2": {"0.5 eV": 74, "0.75 eV": 39, "1 eV": 19, "1.25 eV": 14, "1.5 eV": 15, "2 eV": 19, "3 eV": 13, "5 eV": 7.0}, "plasmonic_quality_−ε1/ε2_at_633_nm": 0.2, "colour_CIELAB": {"L*": 79, "a*": 3, "b*": 0, "C*": 3}, "sunlight_absorbed_by_an_opaque_piece_percent": 37, "daylight_through_a_10_nm_film_percent": 26, "width_of_hyperbolic_range_eV": 0.0, "absorption_of_a_small_sphere_in_water_um2_per_um3": {"400 to 700 nm": 17, "700 to 1350 nm": 5.9}, "mean_interband_ε2_from_800_to_2500_nm": 28}, "structure": {"cell": {"a": 4.341, "c": 15.566}, "sites": [["Pt", "2a", 0, 0, 0], ["Pt", "2c", "1/3", "2/3", 0.25], ["Zn", "2d", "1/3", "2/3", 0.75], ["Zn", "4e", 0, 0, 0.1689], ["Sn", "4f", "1/3", "2/3", 0.0725]], "relaxed_in": "r²SCAN", "starting_structure": "a calculated one from the Materials Project"}, "ground_state": {"method": "r²SCAN", "program": "dft", "energy_above_hull_meV_per_atom": 0, "magnetic_order": "none"}, "notes_on_the_results": {"notes": ["The free electrons' plasma energy is 5.70 eV (6.2 across c and 4.4 along c). The plasmon is given for light polarised across c, where the crystal conducts best. That polarisation's ε₁ first rises through zero at 2.35 eV, but with an ε₂ of 15 that is too damped to count as a plasmon. The lowest zero that is sharp, or has little loss, is the plasmon at 14.37 eV.", "Up to 8 eV, the mean ε₂ of the transitions between bands has a local peak of 21 at 1.8 eV. For light polarised across c, the ε₂ of the transitions between bands is already over 1 at 0.3 eV, the lowest energy that is looked at, so no onset is given. A clear window, in which it stays under 1 just above the plasmon, is looked for only where the plasmon lies under 5 eV.", "At 633 nm, by axis, ε is −3.5 + 14i across c and −5.2 + 34i along c. Depending on the polarisation, it reflects 53% across c and 64% along c, a contrast of 11 points.", "The absorption of a small sphere of it in water has no strong, clear peak between 0.5 and 5 eV, but rises to 66 μm² per μm³ by 5 eV. The sphere's plasmon needs ε₁ near −3.5 and a small ε₂.", "From 3.18 eV to 3.97 eV, ε₁ is negative for one polarisation and positive for another, and that is the widest of several such stretches. But to count as hyperbolic it has to be larger in size than ε₂ in both, and no such range is 0.05 eV wide. Within that stretch it comes nearest at 3.36 eV, where ε is −4.7 + 9.8i across c and 2.2 + 10i along c."]}, "run_times": {"this_property": ["r²SCAN single point with independent-particle optics (14 atoms, 300 k-points, 197 bands, k·p interpolation between the k-points): 2.3 min on 4 vCPUs (AMD EPYC)."]}}